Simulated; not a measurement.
{"formula": "Ti7O13", "space_group": "P-1", "property": "dielectric response", "method": {"name": "r²SCAN+U (U = 1.4 eV on Ti) finite displacements for the vibrations and the Born charges, by forces and Berry phases, and HSE06 perturbation theory for the electronic permittivity, at 0 K, in its magnetic order and averaged over that order's domains", "program": "dft", "known_error": "In our tests of this method on magnetic insulators in which HSE06 gave a value, most of them with a U, the electronic permittivity was typically 5% from the measured one (12 crystals, whose mean errors reached 10%), and the static one typically 7% (15, many measured at room temperature, whose mean errors reached 21%)."}, "notes": ["Perturbation theory here doesn't take r²SCAN with spin, so the electronic permittivity is HSE06's, on the same structure.", "The indices and the reflectance, at normal incidence, hold well below the gap and above the vibrations, and the polarisability is by Clausius and Mossotti's relation. A single permittivity is a mean over directions, and the single index and the reflectance follow from the mean electronic permittivity. The principal indices are listed lowest first, and the birefringence is their spread.", "Tensors have x along a and y in the plane of a and b, and a Born tensor is that of the atom at its site's listed position, with a row for each direction of the field. An element's sites are numbered in the structure's order.", "The listed frequencies are harmonic, at Γ and transverse, with each degenerate set given once. Stability away from Γ wasn't calculated.", "The remaining notes are on the crystal's structure and ground state.", "r²SCAN+U can choose the wrong magnetic order, or give one to a crystal that really has none.", "A U can give moments to a compound with one d electron that really has none, as it does the metal SrVO₃, and VO₂, whose ions really pair."], "caution": "Some of these results are doubtful; see the notes after them.", "values": {"static_permittivity": 41.8, "electronic_permittivity": 6.43, "ionic_permittivity": 35.3, "refractive_index": 2.54, "principal_refractive_indices": [2.339, 2.394, 2.846], "birefringence": 0.508, "reflectance_below_the_gap": 0.189, "electronic_polarisability_Å3_per_formula_unit": 32.8, "static_permittivity_tensor": [[38.6, -2.1, -4.2], [-2.1, 50.1, 6.3], [-4.2, 6.3, 36.6]], "electronic_permittivity_tensor": [[6.64, -0.82, -0.88], [-0.82, 6.47, 0.77], [-0.88, 0.77, 6.18]], "born_charges_e": [{"site": "Ti1", "mean": 2.93, "tensor": [[2.87, -0.3, 2.06], [0.51, 2.06, -0.94], [1.91, -0.86, 3.88]]}, {"site": "Ti2", "mean": 3.45, "tensor": [[3.51, 1.98, -0.08], [1.76, 4.38, -1.6], [-0.25, -0.68, 2.46]]}, {"site": "Ti3", "mean": 3.19, "tensor": [[3.22, 0.54, 1.62], [-0.07, 2.71, -0.58], [1.5, -1.15, 3.64]]}, {"site": "Ti4", "mean": 5.24, "tensor": [[5.25, -0.89, -0.34], [-0.24, 5.5, 0.39], [-0.42, 0.31, 4.99]]}, {"site": "Ti5", "mean": 6.5, "tensor": [[6.77, -0.84, -0.74], [-1.37, 5.81, 1.17], [-1.05, 0.69, 6.94]]}, {"site": "Ti6", "mean": 6.06, "tensor": [[6.03, -0.4, -1.21], [-0.45, 6.6, 0.26], [-0.99, 0.76, 5.54]]}, {"site": "Ti7", "mean": 6.12, "tensor": [[6.27, 0.74, -0.53], [-0.26, 6.52, -0.22], [-0.9, 0.25, 5.56]]}, {"site": "Ti8", "mean": 6.25, "tensor": [[6.2, -1.49, -0.17], [-0.45, 6.42, 0.57], [-0.11, 0.86, 6.12]]}, {"site": "O1", "mean": -2.7, "tensor": [[-2.48, 0.59, -0.36], [0.53, -1.72, -0.38], [-2.02, 0.58, -3.9]]}, {"site": "O2", "mean": -2.24, "tensor": [[-2.35, -0.97, 0.19], [-0.94, -2.25, 0.42], [0.22, 0.82, -2.12]]}, {"site": "O3", "mean": -2.55, "tensor": [[-2.51, -0.24, 0.9], [-1.57, -3.49, 0.54], [0.3, -0.28, -1.66]]}, {"site": "O4", "mean": -2.41, "tensor": [[-2.39, -1.4, -0.15], [-0.66, -2.66, -0.25], [0.12, -0.05, -2.18]]}, {"site": "O5", "mean": -2.93, "tensor": [[-2.87, 1.22, 0.3], [1.06, -2.08, -0.99], [-0.19, -0.62, -3.84]]}, {"site": "O6", "mean": -2.86, "tensor": [[-1.61, 0.25, -0.07], [-0.32, -3.89, -0.09], [-0.05, -0.41, -3.07]]}, {"site": "O7", "mean": -3.02, "tensor": [[-3.0, 1.08, -0.69], [1.22, -2.42, -0.5], [-0.3, -0.73, -3.63]]}, {"site": "O8", "mean": -2.68, "tensor": [[-2.49, -1.23, 0.67], [-0.91, -3.82, -0.02], [0.71, 0.53, -1.74]]}, {"site": "O9", "mean": -3.25, "tensor": [[-3.01, -0.61, 1.11], [-1.16, -4.62, 0.02], [1.2, -0.3, -2.12]]}, {"site": "O10", "mean": -2.56, "tensor": [[-2.89, 0.4, -2.12], [1.19, -1.8, 1.1], [-0.41, -0.31, -3.01]]}, {"site": "O11", "mean": -3.09, "tensor": [[-3.16, 1.32, -1.0], [1.63, -2.51, 0.37], [-0.65, -0.24, -3.59]]}, {"site": "O12", "mean": -2.77, "tensor": [[-4.17, 1.58, -0.32], [1.65, -1.75, 0.16], [0.37, 0.45, -2.38]]}, {"site": "O13", "mean": -3.49, "tensor": [[-4.0, -0.5, 1.93], [-0.01, -3.73, -0.71], [1.83, -0.38, -2.74]]}], "infrared_active_frequencies_cm-1": [104, 139, 141, 147, 150, 167, 171, 178, 181, 198, 209, 226, 233, 241, 243, 248, 253, 270, 277, 281, 284, 293, 298, 319, 326, 334, 340, 348, 355, 363, 378, 384, 398, 404, 407, 412, 415, 420, 427, 431, 447, 451, 458, 469, 481, 494, 507, 514, 531, 543, 555, 565, 582, 591, 638, 653, 693, 706, 728, 772], "permittivity_that_each_adds": [2.06, 0.6, 1.12, 3.44, 0.56, 0.67, 0.93, 1.31, 0.21, 0.24, 0.07, 0.7, 1.45, 1.19, 1.56, 2.67, 3.37, 1.24, 0.02, 0.37, 1.9, 0.04, 0.36, 0.61, 1.69, 0.34, 1.14, 0.11, 0.18, 0.23, 0.08, 0.29, 0.09, 0.02, 0.04, 0.37, 0.28, 0.06, 0.45, 0.41, 0.2, 0.05, 0.24, 0.1, 0.01, 0.17, 0.26, 0.44, 0.1, 0.0, 0.03, 0.18, 0.31, 0.17, 0.24, 0.17, 0.06, 0.08, 0.01, 0.04], "other_optical_frequencies_cm-1": [103, 123, 132, 140, 158, 167, 174, 192, 199, 213, 220, 227, 243, 254, 262, 278, 281, 283, 296, 302, 314, 321, 342, 349, 354, 357, 364, 369, 380, 400, 405, 415, 420, 427, 436, 442, 453, 459, 464, 469, 474, 481, 496, 507, 528, 544, 549, 566, 575, 596, 605, 638, 649, 720, 746, 757, 809], "highest_polar_longitudinal_frequency_cm-1": 847}, "structure": {"cell": {"a": 5.585, "b": 7.147, "c": 11.329, "alpha": 83.6, "beta": 89.39, "gamma": 71.47}, "sites": [["Ti", "1a", 0, 0, 0], ["Ti", "1c", 0, 0.5, 0], ["Ti", "2i", 0.2062, 0.2871, 0.5573], ["Ti", "2i", 0.2132, 0.7857, 0.5538], ["Ti", "2i", 0.2093, 0.4919, 0.2948], ["Ti", "2i", 0.215, 0.9963, 0.292], ["Ti", "2i", 0.3903, 0.2597, 0.8536], ["Ti", "2i", 0.3901, 0.7609, 0.8574], ["O", "2i", 0.0406, 0.4186, 0.8274], ["O", "2i", 0.0467, 0.5775, 0.5909], ["O", "2i", 0.1184, 0.7256, 0.9442], ["O", "2i", 0.132, 0.7357, 0.3773], ["O", "2i", 0.149, 0.8675, 0.7053], ["O", "2i", 0.2031, 0.0416, 0.4697], ["O", "2i", 0.2419, 0.9046, 0.1419], ["O", "2i", 0.291, 0.0273, 0.8944], ["O", "2i", 0.3153, 0.217, 0.2487], ["O", "2i", 0.3725, 0.3261, 0.011], ["O", "2i", 0.4372, 0.1844, 0.6858], ["O", "2i", 0.4529, 0.3464, 0.44], ["O", "2i", 0.5082, 0.4955, 0.7954]], "relaxed_in": "r²SCAN+U (U = 1.4 eV on Ti)", "starting_structure": "a measured one from the Crystallography Open Database"}, "ground_state": {"method": "r²SCAN+U", "program": "dft", "energy_above_hull_meV_per_atom": 3, "magnetic_order": "ferrimagnetic", "kind_of_order_is_decided_in_this_method": false}, "notes_on_the_results": {"notes": ["Of the 35.3 that the ions add to the mean permittivity, 3.44 comes from the vibration at 147 cm⁻¹ (kinetic energy 85% Ti and 15% O) and 3.37 from that at 253 cm⁻¹ (71% O and 29% Ti). The lowest vibration that adds 0.1 or more is at 104 cm⁻¹ (79% Ti and 21% O), and adds 2.06. The polar vibrations' mean frequency, weighted by what each adds and taken over inverse squares, is 202 cm⁻¹.", "The lowest optical vibration's kinetic energy is 87% Ti and 13% O, and the highest one's 93% O.", "Where the gap without exact exchange is narrow or closed, as it is here, HSE06's electronic permittivity can be far off.", "The structure's symmetry forbids piezoelectricity.", "For comparison, the crystal was relaxed again and calculated wholly in PBEsol, with a U of 4 eV on Ti. Its volume there is 0.6% larger. Its gap on the k-mesh is then 1.51 eV. That gives a mean electronic permittivity of 6.21 and a static one of 35.1, with the lowest vibration at 104 cm⁻¹. That relaxation, and any run in PBEsol with phonons or Berry phases, count in this record's times, but not in its values.", "The remaining notes are on the crystal's structure and ground state.", "The magnetic order is undecided, since the lowest states are too close to rank with confidence."]}, "run_times": {"this_property": ["r²SCAN+U finite-difference Γ-point phonons with their ground state (40 atoms, 105 k-points, spin-polarised): 7.5 h on 16 vCPUs (AMD EPYC).", "r²SCAN+U single point with Berry-phase polarisation, 241 runs (40 atoms, 168 k-points, spin-polarised): 7.2 to 20 min each on 32 vCPUs (AMD EPYC), summing to 43 h.", "HSE06 single point (40 atoms, 24 k-points, spin-polarised): 40 min on 16 vCPUs (AMD EPYC).", "HSE06 DFPT permittivity and Born charges with their ground state (40 atoms, 24 k-points, spin-polarised): 3.1 h on 32 vCPUs (AMD EPYC).", "PBEsol+U single point, 3 runs (40 atoms, spin-polarised): from 37 s (24 k-points) to 2.0 min (105 k-points) on 16 vCPUs (AMD EPYC), summing to 3.3 min.", "PBEsol+U search for the lowest filling of the orbitals (40 atoms, 6 k-points, spin-polarised, light settings): 3.2 min on 4 vCPUs (AMD EPYC).", "PBEsol+U relaxation (40 atoms, 24 k-points, spin-polarised, 9 steps): 1.8 min on 16 vCPUs (AMD EPYC).", "PBEsol+U single point with band energies, 3 runs (40 atoms, 105 k-points, spin-polarised): from 2.4 min (bands at 30 k-points) to 3.5 min (bands at 111 k-points) on 16 vCPUs (AMD EPYC), summing to 9.0 min.", "PBEsol+U DFPT Γ-point phonons, permittivity and Born charges with their ground state (40 atoms, 40 k-points, 48-point k-mesh for the field's response in a reduced basis, spin-polarised): 8.4 h on 16 vCPUs (AMD EPYC).", "Together these used 1756 vCPU-hours."]}}